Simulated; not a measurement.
{"formula": "Nb3Pb", "space_group": "Pm-3n", "property": "relaxed structure and ground state", "method": {"name": "r²SCAN+D3", "program": "dft", "in_general": "The crystal is relaxed with density functional theory in a plane-wave PAW code, using r²SCAN+D3, with spin. That is r²SCAN, a meta-GGA functional, with the D3(BJ) correction for dispersion forces. DFT starts from a learned potential's guess (PET-MAD or PET-OMat) where that lies near the starting structure, and from the starting structure too where the guess goes far. A few collinear magnetic orders are tried wherever a moment survives, and the relaxation keeps the starting symmetry unless such an order lowers it. All this is at 0 K, for perfectly ordered crystals, without zero-point energy, spin–orbit coupling or a Hubbard U. D3 adds an attraction between pairs of atoms, whose strength goes by their elements and their numbers of neighbours. It is used with Becke–Johnson damping and without its three-body term. D4 has one, but its pair terms differ too, since they depend on charges and have other fitted numbers. In the binding between layers, chains or molecules, that difference outweighed the triples in about half of 38 crystals that we compared. For some elements the pairs' strength can change abruptly with the number of neighbours, which put steps of up to 75 meV per atom in the energies of their measured crystals as we scaled the cells. Such steps turned up with Cr, Mn, Fe, Co, Ni, Ge, Mo, Tc, Ru, Pd, In, Sn, W, Re, Tl and Pb, though seldom with some of them."}, "notes": ["This is the lowest state found from seven collinear starts.", "The dispersion term of r²SCAN+D3 can change abruptly with an atom's number of neighbours. As we scaled measured crystals' cells, this put steps of up to 6 meV per atom in the energies of some with Pb. We didn't check this crystal or its elements' references for such a step. One could make its cell and energy wrong."], "caution": "Some of these results are doubtful; see the notes after them.", "values": {"volume_Å3_per_atom": 18.85, "density_g_per_cm3": 10.7, "formation_energy_eV_per_atom": 0.013, "band_gap_eV": 0.0, "magnetic_order": "ferromagnetic", "net_spin_moment_μB_per_formula_unit": 0.17, "largest_atomic_spin_moment_μB": 0.03}, "structure": {"cell": {"a": 5.322}, "sites": [["Nb", "6c", 0.25, 0, 0.5], ["Pb", "2a", 0, 0, 0]], "relaxed_in": "r²SCAN+D3", "starting_structure": "a measured one from the Crystallography Open Database", "before_relaxation": {"space_group": "Pm-3n", "cell": {"a": 5.27}, "sites": [["Nb", "6c", 0.25, 0, 0.5], ["Pb", "2a", 0, 0, 0]]}}, "measured": ["Measured at an unlisted temperature: a = 5.270 Å (Monatshefte für Chemie 94, 473, 1963; COD 1523834). The relaxed volume is 3.0% larger."], "notes_on_the_results": {"notes": ["Relaxed Nb₃Pb: space group Pm-3n, 8 atoms in the primitive cell, 18.85 Å³ per atom, 10.70 g/cm³", "Neighbours: Nb has 10 Nb (2 at 2.66 and 8 at 3.26 Å) and 4 Pb at 2.98 Å. Pb has 12 Nb at 2.98 Å [icosahedron].", "Formation energy: 0.013 eV per atom, from bcc Nb (space group Im-3m) and fcc Pb (space group Fm-3m).", "Magnetism: ferromagnetic, with a net moment of 0.17 μB per formula unit (μ₀M = 0.027 T). The moments within atomic spheres, whose radii are about 0.4 of each atom's shortest bond and so grow with it, are Nb 0.03 μB. DFT often gives a metal weak moments that the real one lacks, so these may not be real.", "Band gap (r²SCAN+D3): none, so it is a metal. The density of states at the Fermi level, averaged over about 0.1 eV, is 1.57 per eV per atom. Its spin polarisation is 8%, in favour of the minority spin."]}, "run_times": {"this_calculation": ["r²SCAN+D3 single point, 8 runs: from 5 s (8 atoms, 256 k-points, light settings) to 66 s (16 atoms, 128 k-points, spin-polarised, light settings) on 4 vCPUs, summing to 3.7 min.", "r²SCAN+D3 single point (16 atoms, 128 k-points, spin-polarised, light settings): 10 s on 16 vCPUs (Intel Xeon).", "r²SCAN+D3 relaxation, 2 runs (8 atoms, 256 k-points, spin-polarised, 4 steps): 14 to 40 s each on 4 vCPUs.", "r²SCAN+D3 single point with band energies, 2 runs (8 atoms, 686 k-points, bands at 68 k-points, spin-polarised): 10 to 11 s each on 16 vCPUs (Intel Xeon).", "s-dftd3, D3 dispersion energies at several volumes (8 atoms): 2 s on 4 vCPUs (AMD EPYC).", "Together these used 27 vCPU-minutes."]}}